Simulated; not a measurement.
{"formula": "BaTiO3", "space_group": "Amm2", "property": "effective masses", "method": {"name": "r²SCAN without spin–orbit coupling or phonons, as the bare bands' conductivity masses, averaged over each edge's carriers at 300 K", "program": "The DFT code and BoltzTraP2 26.3.1", "known_error": "In our tests against HSE06 with spin–orbit coupling, r²SCAN's mean masses were 8% off for the electrons of 12 semiconductors and 13% off for the holes of nine, which were mostly too light."}, "notes": ["A carrier's mass is the harmonic mean over directions.", "The distance to the next band is the least at one k-point, among the states within 0.1 eV of the edge.", "Coordinates of k are in the reciprocal axes of the conventional cell.", "The remaining notes are on the crystal's structure and ground state.", "The gap in r²SCAN is typically 20 to 30% too narrow, by our tests."], "structure": {"cell": {"a": 3.963, "b": 5.716, "c": 5.749}, "sites": [["Ba", "2a", 0, 0, 0], ["Ti", "2b", 0.5, 0, 0.4844], ["O", "2a", 0, 0, 0.5181], ["O", "4e", 0.5, 0.243, 0.2713]], "relaxed_in": "r²SCAN", "starting_structure": "a measured one from the Crystallography Open Database"}, "values": {"electron_mass_mₑ": 1.0, "electron_masses_by_direction_mₑ": {"along a": 0.66, "along c": 1.2, "along b": 1.7}, "electron_density_of_states_mass_mₑ": 1.0, "effective_density_of_conduction_states_at_300_K_per_cm3": 2.6e+19, "conduction_bottom_at": "Γ", "distance_to_the_next_conduction_band_eV": 0.12, "hole_mass_mₑ": 1.8, "hole_masses_by_direction_mₑ": {"along a": 1.2, "along c": 2.5, "along b": 2.6}, "hole_density_of_states_mass_mₑ": 4.3, "effective_density_of_valence_states_at_300_K_per_cm3": 2.2e+20, "valence_top_at": "zone-boundary point k = (0.5, 0, 1)", "distance_to_the_next_valence_band_eV": 0.02}, "measured": ["Measured on BaTiO3 (P4mm): electron mass 6.5 m_e (n-type).", "Measured on BaTiO3 (P4mm): electron mass 6.5 m_e.", "Measured on BaTiO3 (phase not stated): electron mass 10 m_e (smallest effective mass, slightly oxygen-deficient)."], "ground_state": {"method": "r²SCAN", "program": "dft", "energy_above_hull_meV_per_atom": 0, "magnetic_order": "none"}, "run_times": {"this_property": ["r²SCAN single point with band energies, 5 runs (5 atoms, 128 k-points): from 10 s (bands at 142 k-points) to 17 s (bands at 320 k-points) on 4 vCPUs, summing to 66 s.", "BoltzTraP2, band interpolation and Boltzmann transport (5 atoms, 6 bands, 653 irreducible k-points): 11 s on 4 vCPUs (AMD EPYC).", "Together these used 5.1 vCPU-minutes."]}}